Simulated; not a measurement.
{"formula": "SrHg2Cl6", "space_group": "C2/m", "property": "band gap", "method": {"name": "HSE06, without phonons or spin–orbit coupling, but for the values that name the coupling", "program": "dft", "known_error": "In our tests on 150 semiconductors to which it gave 1 to 4 eV, HSE06 missed the measured gap by 0.3 eV on average, and was up to about 1 eV too narrow in ionic ones."}, "notes": ["The change that spin–orbit coupling makes to the gap is from HSE06 made self-consistent with it.", "Coordinates of k are in the reciprocal axes of the conventional cell."], "caution": "The crystal's structure or ground state is in some doubt; see the notes after the results.", "values": {"band_gap_eV": 3.44, "gap_type": "indirect", "valence_top_at": "zone-boundary point k = (0, 0, 0.5)", "conduction_bottom_at": "Γ", "least_direct_gap_eV": 3.52, "least_direct_gap_at": "Γ", "band_gap_with_spin_orbit_eV": 3.42, "least_direct_gap_with_spin_orbit_eV": 3.51}, "structure": {"cell": {"a": 13.915, "b": 4.316, "c": 8.741, "beta": 98.1}, "sites": [["Sr", "2a", 0, 0, 0], ["Hg", "4i", 0.2297, 0, 0.7267], ["Cl", "4i", 0.0561, 0, 0.6928], ["Cl", "4i", 0.1853, 0, 0.3482], ["Cl", "4i", 0.3573, 0, 0.9823]], "relaxed_in": "r²SCAN+rVV10", "starting_structure": "a calculated one from the Alexandria database"}, "ground_state": {"method": "r²SCAN+rVV10", "program": "dft", "energy_above_hull_meV_per_atom": 89, "band_gap_eV": 2.59, "band_gap_with_spin_orbit_eV": 2.56, "magnetic_order": "none"}, "notes_on_the_results": {"notes": ["The remaining notes are on the crystal's structure and ground state.", "The crystal's relaxation moved far from the starting structure."]}, "run_times": {"this_property": ["HSE06 single point (9 atoms, 48 k-points): 17 s on 16 vCPUs (Intel Xeon).", "HSE06 single point with band energies (9 atoms, 16 k-points, bands at 1 k-point): 17 s on 16 vCPUs (Intel Xeon).", "HSE06+SOC single point with band energies (9 atoms, 16 k-points, bands at 1 k-point): 58 s on 16 vCPUs (Intel Xeon).", "Together these used 25 vCPU-minutes."]}}